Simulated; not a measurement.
{"formula": "Sr3Cu2Fe2O5Se2", "space_group": "I4/mmm", "property": "dielectric response", "method": {"name": "r²SCAN finite displacements for the vibrations and the Born charges, by forces and Berry phases, and PBEsol+U (U = 3.5 eV on Fe) perturbation theory for the electronic permittivity, at 0 K, in its magnetic order and averaged over that order's domains", "program": "dft", "known_error": "In our tests on magnetic insulators, nearly all with a U, PBEsol's electronic permittivity on its own structures was typically 17% above the measured one (17 crystals, whose mean errors ran from 5 to 40%), and in CrN, where it stood in as it does here, both permittivities were about 35% above those of one measured film."}, "notes": ["The indices and the reflectance, at normal incidence, hold well below the gap and above the vibrations, and the polarisability is by Clausius and Mossotti's relation. A single permittivity is a mean over directions, and the single index and the reflectance follow from the mean electronic permittivity. The principal indices are listed lowest first, and the birefringence is their spread.", "Tensors have x along a and y in the plane of a and b, and a Born tensor is that of the atom at its site's listed position, with a row for each direction of the field. An element's sites are numbered in the structure's order.", "The listed frequencies are harmonic, at Γ and transverse, with each degenerate set given once. Stability away from Γ wasn't calculated.", "The remaining notes are on the crystal's structure and ground state.", "r²SCAN can choose the wrong magnetic order, or give one to a crystal that really has none."], "caution": "Some of these results are doubtful; see the notes after them.", "values": {"static_permittivity": 24.3, "electronic_permittivity": 7.77, "ionic_permittivity": 16.6, "refractive_index": 2.79, "principal_refractive_indices": [2.769, 2.797, 2.797], "birefringence": 0.028, "reflectance_below_the_gap": 0.223, "electronic_polarisability_Å3_per_formula_unit": 34.9, "static_permittivity_tensor": [[25.6, 0, 0], [0, 25.6, 0], [0, 0, 21.8]], "electronic_permittivity_tensor": [[7.82, 0, 0], [0, 7.82, 0], [0, 0, 7.67]], "born_charges_e": [{"site": "Sr1", "mean": 2.6, "tensor": [[2.52, 0, 0], [0, 2.52, 0], [0, 0, 2.74]]}, {"site": "Sr2", "mean": 2.67, "tensor": [[2.46, 0, 0], [0, 2.46, 0], [0, 0, 3.09]]}, {"site": "Cu", "mean": 0.83, "tensor": [[0.99, 0, 0], [0, 0.99, 0], [0, 0, 0.52]]}, {"site": "Fe", "mean": 4.14, "tensor": [[4.44, 0, 0], [0, 4.44, 0], [0, 0, 3.53]]}, {"site": "O1", "mean": -2.31, "tensor": [[-1.64, 0, 0], [0, -1.64, 0], [0, 0, -3.65]]}, {"site": "O2", "mean": -2.85, "tensor": [[-4.07, 0, 0], [0, -2.15, 0], [0, 0, -2.33]]}, {"site": "Se", "mean": -2.08, "tensor": [[-2.11, 0, 0], [0, -2.11, 0], [0, 0, -2.02]]}], "infrared_active_frequencies_cm-1": [60, 75, 90, 130, 133, 167, 167, 182, 242, 276, 359, 509, 737], "permittivity_that_each_adds": [0.96, 1.98, 3.11, 1.17, 0.29, 1.29, 0.19, 0.26, 1.97, 3.71, 0.99, 0.52, 0.12], "other_optical_frequencies_cm-1": [52, 92, 102, 130, 165, 182, 187, 233, 245, 266, 275, 457, 504], "highest_polar_longitudinal_frequency_cm-1": 757}, "structure": {"cell": {"a": 3.943, "c": 27.14}, "sites": [["Sr", "2a", 0, 0, 0], ["Sr", "4e", 0, 0, 0.1367], ["Cu", "4d", 0, 0.5, 0.25], ["Fe", "4e", 0, 0, 0.4311], ["O", "2b", 0, 0, 0.5], ["O", "8g", 0, 0.5, 0.0783], ["Se", "4e", 0, 0, 0.3064]], "relaxed_in": "r²SCAN", "starting_structure": "a calculated one from the Materials Project"}, "ground_state": {"method": "r²SCAN", "program": "dft", "energy_above_hull_meV_per_atom": 0, "magnetic_order": "antiferromagnetic"}, "notes_on_the_results": {"notes": ["Perturbation theory here doesn't take r²SCAN with spin, so the electronic permittivity is PBEsol+U's, on the same structure. HSE06 gave no electronic permittivity. The response to a field didn't converge with the k-points of our usual mesh, and no finer one was run. So PBEsol stood in for HSE06, with a U of 3.5 eV on Fe. In our tests PBEsol+U's value was 8 to 34% above HSE06's in seven magnets, and 81% in one with a narrow gap, so it doesn't compare well with another crystal's in HSE06.", "Of the 16.6 that the ions add to the mean permittivity, 3.71 comes from the vibration at 276 cm⁻¹ (kinetic energy 85% O and 11% Fe), 3.11 from that at 90 cm⁻¹ (70% Sr and 21% Cu) and 1.98 from that at 75 cm⁻¹ (34% Sr, 29% Se and 26% Cu). The lowest vibration that adds 0.1 or more is at 60 cm⁻¹ (45% Cu and 34% Sr), and adds 0.96. The polar vibrations' mean frequency, weighted by what each adds and taken over inverse squares, is 116 cm⁻¹.", "The lowest optical vibration's kinetic energy is 44% Cu, 32% Se and 18% Sr, and the highest one's 93% O.", "With so narrow a gap the electronic permittivity can be far off.", "Whether it has a gap depends on its magnetic state, since it is a metal in at least one other that was tried.", "The structure's symmetry forbids piezoelectricity.", "For comparison, the crystal was relaxed again and calculated wholly in PBEsol, with a U of 3.5 eV on Fe. Its volume there is 2.1% smaller. That gives a mean electronic permittivity of 7.78 and a static one of 26.4, with the lowest vibration at 52 cm⁻¹. That relaxation, and any run in PBEsol with phonons or Berry phases, count in this record's times, but not in its values.", "The remaining notes are on the crystal's structure and ground state.", "Without a U, the gap in r²SCAN of a compound with moments on an open d shell can be several times too narrow."]}, "run_times": {"this_property": ["r²SCAN finite-difference Γ-point phonons with their ground state (28 atoms, 100 k-points, spin-polarised): 42 min on 16 vCPUs (AMD EPYC).", "r²SCAN single point with Berry-phase polarisation, 19 runs (28 atoms, 7×7×7 k-mesh, spin-polarised): 6.2 to 18 min each on 32 vCPUs (AMD EPYC), summing to 3.3 h.", "HSE06 single point (28 atoms, 20 k-points, spin-polarised): 84 s on 16 vCPUs (AMD EPYC).", "HSE06 DFPT permittivity and Born charges with their ground state (28 atoms, 20 k-points, spin-polarised): 42 min on 32 vCPUs (AMD EPYC).", "PBEsol+U single point (28 atoms, 20 k-points, spin-polarised): 26 s on 4 vCPUs (AMD EPYC).", "PBEsol+U single point, 3 runs (28 atoms, spin-polarised): from 20 s (100 k-points) to 49 s (160 k-points) on 16 vCPUs (AMD EPYC), summing to 98 s.", "PBEsol+U single point with band energies, 4 runs (28 atoms, 100 k-points, spin-polarised): from 37 s (bands at 19 k-points) to 66 s (bands at 78 k-points) on 16 vCPUs, summing to 3.5 min.", "PBEsol+U DFPT permittivity and Born charges with their ground state (28 atoms, 100 k-points, 384-point k-mesh for the field's response in a reduced basis, spin-polarised): 33 min on 32 vCPUs (Intel Xeon).", "PBEsol+U relaxation (28 atoms, 60 k-points, spin-polarised, 6 steps): 41 s on 16 vCPUs (AMD EPYC).", "PBEsol+U DFPT Γ-point phonons, permittivity and Born charges with their ground state (28 atoms, 100 k-points, 384-point k-mesh for the field's response in a reduced basis, spin-polarised): 2.4 h on 32 vCPUs (Intel Xeon).", "Together these used 236 vCPU-hours."]}}